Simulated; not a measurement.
{"formula": "CaGaNbO5", "space_group": "C2/c", "property": "large polarons", "method": {"name": "r²SCAN, by Fröhlich's model and Feynman's solution of it, from the band masses, the Born charges and the vibrations at Γ", "program": "dft", "known_error": "In our tests on six simple semiconductors and halides, the electrons' coupling lay within 20% of the value that follows from measurements in five (listed by Devreese, arXiv:cond-mat/0004497) and was half of it in CuCl (whose measured phonon we took from memory), and holes, edges of d or f bands and compounds of Pb, Bi or Po weren't tested."}, "notes": ["Masses are in electron masses, at the polar phonons' energy from each band edge, and α is the Fröhlich coupling. The model leaves out short-range forces, which can trap a carrier whatever its α.", "Here k is in the reciprocal vectors of the cell that is given.", "The remaining notes are on the crystal's structure and ground state.", "In a wide-gap oxide of Ti, V, Nb, Ta, Mo or W, the gap in r²SCAN is typically 0 to 15% below the measured edge of absorption, by our tests."], "caution": "Some of these results are doubtful; see the notes after them.", "structure": {"cell": {"a": 6.75, "b": 9.074, "c": 7.417, "beta": 114.17}, "sites": [["Ca", "4e", 0, 0.3299, 0.25], ["Ga", "4e", 0, 0.6841, 0.25], ["Nb", "4a", 0, 0, 0], ["O", "4e", 0, 0.0715, 0.25], ["O", "8f", 0.1066, 0.2025, 0.6058], ["O", "8f", 0.1934, 0.4464, 0.9195]], "relaxed_in": "r²SCAN", "starting_structure": "a calculated one from the Alexandria database"}, "values": {"electron_frohlich_coupling": null, "electron_polaron_binding_meV": null, "electron_polaron_mass_m_e": null, "hole_frohlich_coupling": null, "hole_polaron_binding_meV": null, "hole_polaron_mass_m_e": null, "mean_longitudinal_polar_phonon_meV": null}, "ground_state": {"method": "r²SCAN", "program": "dft", "energy_above_hull_meV_per_atom": 29, "magnetic_order": "none"}, "notes_on_the_results": {"notes": ["A vibration at Γ is imaginary, at 78i cm⁻¹, so the crystal would distort. That vibration's kinetic energy is 63% Nb, 22% O and 14% Ga.", "ε∞ is 4.19. What follows is for the undistorted crystal, and leaves out any vibration that stays imaginary with the long wave's own field. By the others, 1/ε∞ − 1/ε₀, as a mean over directions, is 0.277, which is over 1/ε∞, as it can be only in an unstable crystal. The longitudinal polar modes that screen most lie between 3 and 101 meV. One mean stands for them only roughly. Of all this, only ε∞ counts as a value.", "Electrons, at Γ: the conductivity mass is 0.91, and α uses ⟨√m⟩² = 0.96. Summed over the polar modes, α is 7.53, and with a mean phonon of 30 meV the length √(ħ/2mω) is 11.6 Å. The polaron is bound by 264 meV, and its mass is 31. The polaron's binding and mass are unsure, since so strongly coupled a carrier may well trap itself and hop, which a large polaron's model doesn't describe. None of these numbers for the electrons counts as a value, since the crystal would distort.", "Holes, at a point near k = (0.28, 0.03, −0.19): the conductivity mass is 2.5, and α uses ⟨√m⟩² = 2.7. Summed over the polar modes, α is 12.96, and with a mean phonon of 29 meV the length √(ħ/2mω) is 6.9 Å. The polaron is bound by 602 meV, and its mass is 1500. By direction and band, the masses run from about 1.6 to 5.9 or more, so one mass stands for them only roughly. The polaron's binding and mass are unsure, since so strongly coupled a carrier may well trap itself and hop, which a large polaron's model doesn't describe. None of these numbers for the holes counts as a value, since the crystal would distort."]}, "run_times": {"this_property": ["r²SCAN DFPT Γ-point phonons, permittivity and Born charges with their ground state (16 atoms, 45 k-points, further k-points of its own for the field's response): 44 s on 16 vCPUs (Intel Xeon).", "r²SCAN single point with band energies, 2 runs (16 atoms, 45 k-points): 15 s (bands at 105 k-points) and 58 s (bands at 393 k-points) on 16 vCPUs (Intel Xeon).", "r²SCAN single point with band energies (16 atoms, 45 k-points, bands at 1 k-point): 7 s on 4 vCPUs (Intel Xeon).", "Together these used 32 vCPU-minutes."]}}